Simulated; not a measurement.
{"formula": "FeV3S6", "space_group": "R-3", "property": "magnetocrystalline anisotropy and orbital moments", "method": {"name": "r²SCAN with spin–orbit coupling, in the projected form, by second variation, summed by tetrahedra, without the spins' canting", "program": "dft", "known_error": "On 20 ferromagnetic metals in our tests, given their measured structures and orders, it had the measured easy direction for 16 and the anisotropy constant within a factor of two for 10, but another order can reverse its sign. r²SCAN has no unique form for spins that can tilt. On 60 random magnets with small cells, in the DFT code but with smearing, older PAW data and coarser k-meshes, the spin–orbit part in its multicollinear form, which we trust less, differed from the projected form's by a median of 21%, and had the other sign for 6."}, "notes": ["The anisotropy is for 0 K, and includes the dipolar energy. We haven't tested the orbital moments against measurements.", "The remaining notes are on the crystal's structure and ground state.", "Without a U, r²SCAN can turn an insulating sulfide or selenide with moments into a metal, as r²SCAN did GaV₄S₈ in our tests, though most such metals had no gap in HSE06 either.", "r²SCAN can give a metal moments that are too large, or that the real one lacks, and can choose the wrong order."], "caution": "The crystal's structure or ground state is in some doubt; see the notes after the results.", "structure": {"cell": {"a": 5.937, "c": 16.952}, "sites": [["Fe", "3a", 0, 0, 0], ["V", "3b", 0, 0, 0.5], ["V", "6c", 0, 0, 0.1754], ["S", "18f", -0.0016, 0.3385, 0.2483]], "relaxed_in": "r²SCAN", "starting_structure": "a calculated one from the Alexandria database"}, "values": {"anisotropy_constant_MJ_per_m3": -0.32, "anisotropy_energy_meV_per_magnetic_atom": -0.087, "easy_plane_at_right_angles_to": "c", "direction_is_clear_of_the_k_point_error": true, "spin_magnetisation_T": 0.07, "orbital_moments_μB": {"spins along c": {"Fe": 0.056, "V1": -0.035, "V2": -0.037, "S": 0.003}, "spins along a": {"Fe": 0.06, "V1": -0.031, "V2": -0.031, "S": 0.002}}}, "ground_state": {"method": "r²SCAN", "program": "dft", "energy_above_hull_meV_per_atom": 49, "magnetic_order": "ferrimagnetic"}, "notes_on_the_results": {"notes": ["In the calculated order, spins are opposed in all of the Fe–V2 pairs at 2.97 Å and in none of the V1–V2 pairs at 3.43 Å. An element's sites are numbered as they come in the structure. The real crystal's pattern can be another.", "Spin–orbit coupling is added to the collinear state by second variation. In r²SCAN the spin moments within atomic spheres are Fe −3.51, V1 1.51, V2 1.54, S −0.12 μB. The magnetic atoms are taken to be those of Fe, V1 and V2.", "The spins lie in the plane at right angles to c. Along c they cost 0.087 meV per magnetic atom more, so K = −0.321 MJ/m³, to within about 0.008 from the k-points and how they are summed.", "In meV per magnetic atom, the energy along a less that along c is made of −0.051 from spin–orbit coupling in second variation with smearing, −0.004 from removing the smearing and −0.031 from the dipolar fields between the atoms (without a sample's shape). Half the change in each element's spin–orbit energy is Fe −0.058, V +0.007, S +0.001. That splits what two elements cause together equally between them, and would add up to the first part if second order were exact.", "Orbital moments are means over a site's atoms, projected on orthogonalised (Löwdin) atomic orbitals, in second variation, and positive where parallel to the atom's spin.", "The anisotropy field 2|K|/M would be 12.0 T, but no field, magnetic hardness or energy product is given as a value where μ₀M is under 0.2 T.", "The dipolar part is summed over the spin density of the run without spin–orbit coupling. It leaves out each atom's field on itself, taking an atom to be all the points that lie nearest to it.", "In its projected form, r²SCAN sees the spin density only along the direction that is being tested, so a tilt of the spins away from that direction has no exchange field. Symmetry lets the spins cant when they lie along some of these directions. The projected form leaves out the energy of that canting, which can exceed the whole anisotropy, and reverse its sign.", "The finest k-mesh has 1,960 points. The directions' energies are summed on it by tetrahedra, which have no smearing but converge more slowly with the k-mesh. The density, the spin and orbital moments and the elements' shares have a Gaussian smearing of 0.1 eV. The PAW data and the cutoff, of 561 eV, are the defaults of the DFT code.", "The remaining notes are on the crystal's structure and ground state.", "The Fe and V ions lie on a symmetry axis and, by a rough count from the net moment, may have their d level partly filled. Uniform strains that split it led to no clearly lower state, but no run started from a Jahn–Teller distortion that alternates from ion to ion. So r²SCAN could have missed a gap that needs such a distortion, or an order of the orbitals or charges."]}, "run_times": {"this_property": ["r²SCAN single point (10 atoms, 245 k-points, spin-polarised): 42 s on 4 vCPUs (Intel Xeon).", "NumPy and SciPy, dipolar sum over the spin density: 10 s on 4 vCPUs (Intel Xeon).", "r²SCAN single point with force-theorem magnetic anisotropy, continued from the converged state (10 atoms, 245 k-points, 1,960-point k-mesh for the non-self-consistent bands, spin-polarised): 5.9 min on 4 vCPUs (Intel Xeon).", "Together these used 27 vCPU-minutes."]}}